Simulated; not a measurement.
{"formula": "W3GaAl3Ge2", "space_group": "C2", "property": "plasma frequency and Fermi velocity", "method": {"name": "r²SCAN", "program": "The DFT code and BoltzTraP2 26.3.1", "known_error": "In our tests on 28 metals, its plasma frequencies missed the measured ones by 13% in the median and were mostly too high, most of all in the magnets Fe and FeSn, at 1.7 and 2.6 times the measured."}, "notes": ["BoltzTraP2 interpolated the bands from 438 irreducible k-points. The sums over the Fermi surface are at 300 K, without spin–orbit coupling. The plasma frequency is Drude's, unscreened. All electrons are taken to have one mean free path λ, which isn't calculated. Correlations that make electrons heavier are left out."], "structure": {"cell": {"a": 4.83, "b": 8.357, "c": 6.672, "beta": 90.31}, "sites": [["W", "2a", 0, 0, 0], ["W", "4c", 0.2333, 0.7679, 0.6611], ["Ga", "2a", 0, 0.6697, 0], ["Al", "2a", 0, 0.3376, 0], ["Al", "4c", 0.2434, 0.098, 0.6704], ["Ge", "4c", 0.2345, 0.4353, 0.6688]], "relaxed_in": "r²SCAN", "starting_structure": "a calculated one, made by putting other elements into a structure from the Materials Project or the Crystallography Open Database and relaxing it with the learned potential PET-OMat"}, "values": {"plasma_frequency_eV": 2.81, "rms_fermi_velocity_1e5_m_per_s": 4.18, "resistivity_times_mean_free_path_1e-16_ohm_m2": 28.4, "lowest_plasma_frequency_eV": 2.24, "highest_plasma_frequency_eV": 3.61, "resistivity_times_mean_free_path_along_best_axis_1e-16_ohm_m2": 17.8, "resistivity_times_mean_free_path_along_worst_axis_1e-16_ohm_m2": 43.1}, "ground_state": {"method": "r²SCAN", "program": "dft", "energy_above_hull_meV_per_atom": 42, "magnetic_order": "none"}, "notes_on_the_results": {"notes": ["The plasma frequency is 3.61 eV at 2° from c, 2.39 at 2° from the normal to the bc plane and 2.24 along b, with a root mean square of 2.81. On their own k-mesh, these sums have 0.26 states per eV and atom at the Fermi level.", "The resistivity times λ is 17.8 × 10⁻¹⁶ Ω m² along c, 38.3 normal to the bc plane and 43.1 along b, with a harmonic mean of 28.4."]}, "run_times": {"this_property": ["r²SCAN single point with band energies, 3 runs (9 atoms, 320 k-points): from 13 s (bands at 171 k-points) to 19 s (bands at 320 k-points) on 16 vCPUs (AMD EPYC), summing to 47 s.", "BoltzTraP2, band interpolation and Boltzmann transport, 2 runs (9 atoms, 4 bands): 4 s (171 irreducible k-points) and 6 s (438 irreducible k-points) on 4 vCPUs (AMD EPYC).", "Together these used 13 vCPU-minutes."]}}